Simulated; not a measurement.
{"material": "amorphous SiO₂/largely crystalline HfO₂ with an oxide layer of 75% Na and 25% Sn", "family": "dipole layers between amorphous silica and largely crystalline hafnia", "design": {"dopant": "Sn", "codopant": "Na", "share": 75}, "added_cations_1e14_per_cm2": {"Na": 5.44, "Sn": 1.81}, "method": "Learned potentials made this structure. NEP89 quenched the two films, and PET-MAD relaxed them, and then, with every mass set to 25 u, melted the middle of the stack at 5000 K, held it at 3200 K for 4.5 ps, cooled it to 1400 K in 9 ps and then to 100 K, and relaxed it. r²SCAN at 500 eV (PAW, Γ point, dipole correction) then relaxed it for up to 12 steps, towards 0.12 eV/Å. Atoms tagged 0 stayed where the potentials put them, and those tagged 2 moved as one body. The undoped stacks' and crystalline oxides' values were calculated beforehand in the DFT code, with the same PAW files. A threshold shift is the vacuum step of a blank, which is the same stack with a layer of HfO₂, less this stack's.", "check_against_measurements": "This method missed its check: for six elements, differences between mean shifts were 0.32 V off, where 0.25 was allowed and predicting no change gives 0.44. That supports a large change's direction, and not its size. The other quantities are unchecked. No measured shift was compared for Na. No measured shift was compared for Sn.", "limits": "There is no silicon channel, gate metal or fixed charge, and the layer was put at the interface by hand. The potentials have no explicit long-range electrostatics. PET-MAD's energies favour large dipoles more than r²SCAN's do, so it probably exaggerates differences between layers. The slab's free faces can set its gap. The melt's height is fixed by an assumed volume for each oxide, which the added thickness mostly repeats.", "note": "This is one small glass. Its step scatters from glass to glass by 0.6 to 1.2 V, depending on the layer, so only the mean of many is a prediction. A state's shares are as the DFT code divides it among the atoms, and another division would give other shares.", "zero_of_the_shifts": "The blank only adds HfO₂ to HfO₂, which should shift nothing, yet its vacuum step lies 0.26 ± 0.05 V from that of the stack with no layer, for an unknown cause. So the zero of these shifts is unsure by about that much, and those from the blank were mostly more negative than the measured ones.", "threshold_shift_of_all_cells_V": {"mean": -1.238, "standard_error": 0.077, "cells": 121, "mean_from_the_stack_with_no_layer": -0.966}, "r2SCAN": {"vacuum_step_hafnia_less_silica_eV": -1.064, "slab_gap_eV": 3.519, "highest_filled_state_shares": {"O": 0.94, "Si": 0.04, "Hf": 0.0, "Sn": 0.0, "Na": 0.02}, "lowest_empty_state_shares": {"O": 0.39, "Si": 0.0, "Hf": 0.61, "Sn": 0.0, "Na": 0.0}, "threshold_shift_V": -0.52, "largest_force_left_eV_per_angstrom": 0.049, "dopants": {"Na": {"effective_coordination_number": 4.11, "oxygen_bond_angstrom": 2.419, "share_of_its_oxygens_on_Si": 0.79, "share_of_its_oxygens_on_Hf": 0.38}, "Sn": {"effective_coordination_number": 4.94, "oxygen_bond_angstrom": 2.012, "share_of_its_oxygens_on_Si": 0.78, "share_of_its_oxygens_on_Hf": 0.11}}, "Si_O_Si_bridges": 42, "oxygens_on_one_Si": 13, "O_O_bonds": 0}, "structure_from_the_learned_potentials": {"cell_angstrom": [10.5, 10.5, 28.0], "elements": "O O Si O O O O Si O O O Si O O O Si O Si Si O O O O O O O Si O Si Si O O O Si O O Si O Si O Si O O O O Si O O Si O Si O O O O Si O O Si O O Si Si O O Si Si O Si Si O O O Hf O Hf O Hf Hf Hf Hf Hf O O O O O Hf O O O O O O O Hf O Hf O Hf O Hf O O Hf O Hf O Hf O O O Hf O O O O Hf O O O O O Hf O Hf Hf O O O Hf O Hf O O O O Hf O Hf O O O O O Sn Na O Na O O O Na O O Sn Na Na Na", "tags": "011101100111100111110100110110010101000001100110000011000111101100001101111222121222221211121211222122211122121111222122121211211211111122222121111111111111111", "positions_angstrom": [[8.967, 6.445, 8.056], [0.268, 0.476, 10.236], [0.807, 2.758, 13.406], [4.808, 6.742, 9.678], [9.405, 0.626, 7.943], [0.682, 5.069, 15.705], [9.298, 4.982, 10.202], [9.169, 3.607, 6.188], [5.308, 5.463, 5.229], [9.989, 3.418, 12.816], [7.006, 9.261, 12.146], [10.281, 6.082, 14.849], [3.432, 7.905, 11.673], [7.286, 8.563, 7.82], [1.901, 3.538, 7.47], [0.33, 0.124, 11.839], [0.184, 6.03, 13.276], [2.07, 4.37, 8.846], [9.503, 10.445, 9.392], [2.858, 9.503, 9.649], [4.008, 9.13, 7.309], [3.734, 4.571, 8.882], [6.119, 5.39, 7.661], [0.86, 5.498, 8.73], [3.832, 0.036, 12.015], [7.818, 1.32, 13.156], [3.455, 10.267, 8.305], [8.408, 6.957, 12.419], [2.926, 9.414, 11.253], [6.698, 5.622, 6.11], [3.082, 10.198, 5.147], [8.163, 0.307, 10.234], [2.336, 0.606, 7.481], [7.741, 0.278, 11.904], [7.866, 4.524, 5.762], [9.382, 10.164, 12.328], [9.377, 0.523, 6.316], [7.292, 7.122, 5.754], [1.704, 3.716, 5.867], [3.676, 7.601, 5.014], [1.979, 0.696, 5.886], [1.005, 1.311, 12.685], [5.8, 7.006, 12.05], [3.804, 6.419, 7.194], [4.608, 0.813, 8.827], [2.965, 3.812, 11.595], [6.165, 1.021, 11.329], [8.884, 2.026, 5.863], [8.414, 7.812, 8.731], [9.402, 3.874, 7.773], [4.685, 5.792, 8.385], [0.396, 0.261, 5.738], [1.896, 3.771, 10.35], [2.19, 3.596, 13.01], [2.661, 4.949, 5.304], [9.754, 5.168, 8.678], [0.123, 4.007, 5.505], [0.656, 2.436, 15.004], [7.189, 5.795, 15.517], [3.722, 5.28, 11.688], [7.496, 7.636, 10.065], [7.172, 8.71, 6.186], [7.25, 7.714, 11.676], [4.045, 2.636, 11.292], [8.358, 9.813, 5.817], [4.127, 9.036, 5.693], [3.829, 6.07, 5.611], [2.122, 2.226, 5.31], [4.429, 6.68, 11.27], [4.787, 1.382, 12.09], [5.762, 9.239, 5.52], [9.614, 8.833, 9.081], [5.518, 3.59, 17.591], [7.592, 3.066, 17.372], [2.437, 4.232, 17.254], [3.846, 9.329, 21.452], [0.344, 5.448, 22.932], [2.093, 1.493, 22.555], [3.619, 8.228, 17.208], [7.341, 4.085, 21.462], [5.693, 5.3, 18.773], [2.094, 6.745, 22.56], [9.084, 5.495, 20.98], [7.346, 7.893, 22.986], [9.081, 0.245, 20.968], [0.343, 7.891, 22.982], [1.731, 1.918, 17.87], [0.343, 4.082, 21.457], [7.35, 9.534, 19.282], [8.942, 9.602, 17.141], [7.113, 1.421, 18.52], [5.596, 8.215, 21.171], [7.543, 2.584, 15.513], [2.092, 5.494, 20.976], [9.379, 7.242, 17.992], [0.28, 8.471, 17.199], [7.341, 2.64, 22.984], [7.343, 9.331, 21.452], [9.09, 2.969, 21.168], [8.954, 5.513, 18.85], [9.092, 8.215, 21.168], [0.342, 9.33, 21.453], [7.338, 0.198, 22.926], [0.407, 4.72, 19.278], [7.409, 8.17, 17.63], [0.295, 9.838, 19.181], [9.089, 1.494, 22.554], [5.592, 2.968, 21.17], [2.183, 0.247, 18.851], [5.595, 5.497, 20.978], [3.845, 1.507, 19.486], [5.555, 9.034, 17.422], [0.538, 3.309, 16.797], [7.177, 5.28, 17.088], [3.845, 0.195, 22.925], [2.095, 2.966, 21.165], [0.344, 2.638, 22.977], [8.919, 0.372, 18.757], [5.59, 0.246, 20.966], [3.844, 7.89, 22.982], [7.434, 4.167, 19.369], [2.094, 8.215, 21.168], [6.952, 7.397, 15.758], [5.595, 6.744, 22.564], [3.743, 9.422, 19.262], [3.747, 2.698, 17.905], [5.591, 1.491, 22.555], [7.097, 6.796, 19.056], [3.854, 4.296, 19.405], [0.335, 0.198, 22.924], [5.425, 0.201, 18.739], [1.448, 9.417, 11.946], [2.247, 5.522, 18.811], [9.507, 1.826, 17.55], [4.179, 6.503, 18.162], [9.319, 4.224, 17.375], [7.34, 5.448, 22.942], [9.092, 6.746, 22.564], [3.84, 2.638, 22.984], [3.844, 4.082, 21.459], [2.09, 0.243, 20.972], [1.715, 7.25, 17.998], [3.843, 5.448, 22.934], [3.559, 7.665, 15.401], [5.076, 2.015, 13.556], [9.141, 5.104, 12.194], [5.604, 2.573, 9.529], [7.371, 4.166, 12.234], [3.422, 5.292, 15.199], [6.131, 4.92, 14.669], [2.01, 9.62, 17.117], [4.499, 1.01, 17.153], [5.454, 8.329, 14.255], [8.702, 5.617, 14.91], [0.088, 7.617, 15.416], [6.809, 3.042, 13.734], [6.166, 9.928, 9.503], [9.101, 0.909, 14.988], [1.748, 7.83, 13.651]]}, "structure_after_r2SCAN": {"cell_angstrom": [10.5, 10.5, 28.0], "elements": "O O Si O O O O Si O O O Si O O O Si O Si Si O O O O O O O Si O Si Si O O O Si O O Si O Si O Si O O O O Si O O Si O Si O O O O Si O O Si O O Si Si O O Si Si O Si Si O O O Hf O Hf O Hf Hf Hf Hf Hf O O O O O Hf O O O O O O O Hf O Hf O Hf O Hf O O Hf O Hf O Hf O O O Hf O O O O Hf O O O O O Hf O Hf Hf O O O Hf O Hf O O O O Hf O Hf O O O O O Sn Na O Na O O O Na O O Sn Na Na Na", "tags": "011101100111100111110100110110010101000001100110000011000111101100001101111222121222221211121211222122211122121111222122121211211211111122222121111111111111111", "positions_angstrom": [[8.967, 6.445, 8.056], [0.294, 0.398, 10.19], [0.874, 2.544, 13.311], [4.852, 6.712, 9.686], [9.405, 0.626, 7.943], [0.776, 4.738, 15.574], [9.295, 4.917, 10.176], [9.169, 3.607, 6.188], [5.308, 5.463, 5.229], [10.054, 3.189, 12.712], [7.058, 9.093, 12.159], [10.398, 5.751, 14.702], [3.489, 7.796, 11.651], [7.286, 8.563, 7.82], [1.901, 3.538, 7.47], [0.37, -0.044, 11.764], [0.292, 5.757, 13.127], [2.064, 4.365, 8.846], [9.521, 10.391, 9.355], [2.892, 9.428, 9.615], [4.008, 9.13, 7.309], [3.717, 4.592, 8.885], [6.119, 5.39, 7.661], [0.86, 5.498, 8.73], [3.807, -0.08, 11.987], [7.862, 1.14, 13.064], [3.455, 10.267, 8.305], [8.455, 6.758, 12.392], [2.943, 9.284, 11.213], [6.698, 5.622, 6.11], [3.082, 10.198, 5.147], [8.159, 0.172, 10.188], [2.336, 0.606, 7.481], [7.756, 0.098, 11.841], [7.866, 4.524, 5.762], [9.425, 10.0, 12.254], [9.377, 0.523, 6.316], [7.292, 7.122, 5.754], [1.704, 3.716, 5.867], [3.676, 7.601, 5.014], [1.979, 0.696, 5.886], [1.115, 1.114, 12.582], [5.86, 6.842, 12.05], [3.804, 6.419, 7.194], [4.608, 0.813, 8.827], [3.009, 3.692, 11.548], [6.158, 0.823, 11.289], [8.884, 2.026, 5.863], [8.414, 7.812, 8.731], [9.402, 3.874, 7.773], [4.685, 5.792, 8.385], [0.396, 0.261, 5.738], [1.913, 3.71, 10.33], [2.255, 3.416, 12.967], [2.661, 4.949, 5.304], [9.754, 5.168, 8.678], [0.123, 4.007, 5.505], [0.715, 2.13, 14.881], [7.305, 5.475, 15.334], [3.77, 5.161, 11.682], [7.524, 7.579, 10.061], [7.172, 8.71, 6.186], [7.31, 7.554, 11.675], [4.089, 2.522, 11.22], [8.358, 9.813, 5.817], [4.127, 9.036, 5.693], [3.829, 6.07, 5.611], [2.122, 2.226, 5.31], [4.48, 6.565, 11.272], [4.785, 1.24, 12.027], [5.762, 9.239, 5.52], [9.651, 8.794, 9.028], [5.65, 3.203, 17.379], [7.697, 2.659, 17.21], [2.59, 3.832, 17.014], [3.964, 8.867, 21.227], [0.463, 4.986, 22.707], [2.212, 1.031, 22.33], [3.723, 7.8, 17.016], [7.46, 3.623, 21.237], [5.803, 4.895, 18.57], [2.213, 6.283, 22.335], [9.203, 5.034, 20.755], [7.465, 7.431, 22.761], [9.2, -0.217, 20.744], [0.462, 7.429, 22.757], [1.867, 1.513, 17.665], [0.462, 3.62, 21.232], [7.464, 9.098, 19.074], [9.051, 9.198, 16.95], [7.23, 0.982, 18.316], [5.715, 7.753, 20.946], [7.641, 2.293, 15.346], [2.211, 5.032, 20.751], [9.507, 6.831, 17.806], [0.401, 8.089, 17.043], [7.46, 2.178, 22.759], [7.462, 8.869, 21.227], [9.209, 2.507, 20.943], [9.066, 5.107, 18.644], [9.211, 7.753, 20.943], [0.461, 8.868, 21.228], [7.457, -0.264, 22.701], [0.543, 4.25, 19.005], [7.54, 7.74, 17.448], [0.416, 9.404, 18.968], [9.208, 1.033, 22.329], [5.71, 2.507, 20.945], [2.304, -0.161, 18.637], [5.714, 5.035, 20.753], [3.982, 1.071, 19.234], [5.667, 8.59, 17.225], [0.643, 2.962, 16.681], [7.281, 4.958, 16.901], [3.964, -0.267, 22.7], [2.214, 2.504, 20.94], [0.462, 2.176, 22.752], [9.027, -0.047, 18.554], [5.709, -0.216, 20.741], [3.963, 7.428, 22.757], [7.548, 3.746, 19.149], [2.212, 7.754, 20.943], [7.112, 7.078, 15.538], [5.714, 6.282, 22.34], [3.853, 8.992, 19.044], [3.888, 2.269, 17.649], [5.71, 1.029, 22.33], [7.224, 6.379, 18.896], [3.973, 3.845, 19.184], [0.454, -0.264, 22.7], [5.55, -0.238, 18.51], [1.448, 9.218, 11.853], [2.39, 5.093, 18.581], [9.633, 1.441, 17.411], [4.288, 6.073, 17.961], [9.388, 3.841, 17.155], [7.459, 4.986, 22.717], [9.211, 6.284, 22.339], [3.959, 2.176, 22.759], [3.962, 3.62, 21.234], [2.209, -0.219, 20.747], [1.837, 6.833, 17.8], [3.962, 4.986, 22.709], [3.67, 7.266, 15.206], [5.089, 1.87, 13.489], [9.176, 4.893, 12.145], [5.789, 2.475, 9.547], [7.43, 3.926, 12.093], [3.509, 4.906, 14.923], [6.204, 4.633, 14.512], [2.138, 9.214, 16.916], [4.673, 0.592, 16.91], [5.57, 8.136, 14.188], [8.811, 5.253, 14.707], [0.186, 7.284, 15.252], [6.861, 2.823, 13.611], [6.104, 9.804, 9.486], [9.204, 0.608, 14.8], [1.828, 7.556, 13.52]]}, "run_times": ["melt and quench of 2 cells with the learned potential PET-MAD, 64 runs (159 atoms): 3,221 to 5,228 s each on 4 vCPUs (AMD EPYC, Intel Xeon).", "r²SCAN relaxation, 124 runs (159 atoms): 97 to 925 s each on 16 vCPUs (AMD EPYC, Intel Xeon).", "HSE06 single point, 4 runs (159 atoms): 355 to 766 s each on 16 vCPUs (AMD EPYC, Intel Xeon)."]}